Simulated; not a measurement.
{"material": "amorphous SiO₂/largely crystalline HfO₂ with an oxide layer of 75% Ce and 25% Ta", "family": "dipole layers between amorphous silica and largely crystalline hafnia", "design": {"dopant": "Ce", "codopant": "Ta", "share": 25}, "added_cations_1e14_per_cm2": {"Ce": 5.44, "Ta": 1.81}, "method": "Learned potentials made this structure. NEP89 quenched the two films, and PET-MAD relaxed them, and then, with every mass set to 25 u, melted the middle of the stack at 5000 K, held it at 3200 K for 4.5 ps, cooled it to 1400 K in 9 ps and then to 100 K, and relaxed it. r²SCAN at 500 eV (PAW, Γ point, dipole correction) then relaxed it for up to 12 steps, towards 0.12 eV/Å. Atoms tagged 0 stayed where the potentials put them, and those tagged 2 moved as one body. The undoped stacks' and crystalline oxides' values were calculated beforehand in the DFT code, with the same PAW files. A threshold shift is the vacuum step of a blank, which is the same stack with a layer of HfO₂, less this stack's.", "check_against_measurements": "This method missed its check: for six elements, differences between mean shifts were 0.32 V off, where 0.25 was allowed and predicting no change gives 0.44. That supports a large change's direction, and not its size. The other quantities are unchecked. No measured shift was compared for Ce.", "limits": "There is no silicon channel, gate metal or fixed charge, and the layer was put at the interface by hand. The potentials have no explicit long-range electrostatics. PET-MAD's energies favour large dipoles more than r²SCAN's do, so it probably exaggerates differences between layers. The slab's free faces can set its gap. The melt's height is fixed by an assumed volume for each oxide, which the added thickness mostly repeats.", "note": "This is one small glass. Its step scatters from glass to glass by 0.6 to 1.2 V, depending on the layer, so only the mean of many is a prediction. A state's shares are as the DFT code divides it among the atoms, and another division would give other shares.", "zero_of_the_shifts": "The blank only adds HfO₂ to HfO₂, which should shift nothing, yet its vacuum step lies 0.26 ± 0.05 V from that of the stack with no layer, for an unknown cause. So the zero of these shifts is unsure by about that much, and those from the blank were mostly more negative than the measured ones.", "threshold_shift_of_all_cells_V": {"mean": -0.373, "standard_error": 0.055, "cells": 120, "mean_from_the_stack_with_no_layer": -0.098}, "r2SCAN": {"vacuum_step_hafnia_less_silica_eV": -1.305, "slab_gap_eV": 1.384, "highest_filled_state_shares": {"O": 0.92, "Si": 0.0, "Hf": 0.02, "Ta": 0.01, "Ce": 0.05}, "lowest_empty_state_shares": {"O": 0.03, "Si": 0.0, "Hf": 0.0, "Ta": 0.0, "Ce": 0.97}, "threshold_shift_V": 0.339, "largest_force_left_eV_per_angstrom": 0.11, "dopants": {"Ce": {"effective_coordination_number": 4.88, "oxygen_bond_angstrom": 2.207, "share_of_its_oxygens_on_Si": 0.39, "share_of_its_oxygens_on_Hf": 0.5}, "Ta": {"effective_coordination_number": 5.43, "oxygen_bond_angstrom": 1.973, "share_of_its_oxygens_on_Si": 0.17, "share_of_its_oxygens_on_Hf": 0.67}}, "Si_O_Si_bridges": 42, "oxygens_on_one_Si": 12, "O_O_bonds": 0}, "HSE06_on_that_structure": {"vacuum_step_hafnia_less_silica_eV": -1.368, "slab_gap_eV": 2.845}, "structure_from_the_learned_potentials": {"cell_angstrom": [10.5, 10.5, 30.0], "elements": "O Si Si Si O O O Si O O O O O O O Si O O Si Si O O Si O O Si O O Si O Si O Si O Si O O O Si O O O O O Si Si O O O Si O O O O Si O O Si O O O O O Si O Si O Si Si Si O O O O Hf O O O Hf Hf O Hf O Hf Hf O O Hf O O O O Hf O O O O Hf Hf O O O Hf O O Hf O O O O Hf O Hf Hf O O Hf Hf Hf O O O O O O O O O Hf O O Hf Hf Hf Hf O O O O Hf O O O O O O O O O O O O Ta Ta O O O Ce Ce O O Ce O Ce O Ce O Ce O", "tags": "0001010110010101001110110111000101111000000100001001010101111010110001011212121111122222121211121222222211212221121212112122121111212212112221111111111111111111111111111", "positions_angstrom": [[7.743, 0.365, 5.793], [9.655, 6.299, 8.412], [7.18, 1.645, 6.668], [8.516, 6.711, 11.265], [1.966, 5.513, 5.995], [2.66, 3.896, 9.898], [10.245, 7.582, 7.627], [1.74, 9.265, 10.542], [0.37, 10.141, 10.679], [6.762, 8.245, 5.598], [7.498, 1.3, 8.246], [1.375, 1.906, 15.054], [8.402, 5.485, 7.761], [4.78, 0.313, 12.968], [0.429, 5.288, 8.333], [8.603, 2.386, 13.738], [3.124, 0.401, 7.019], [3.268, 7.054, 7.757], [0.211, 7.825, 12.699], [2.152, 3.368, 11.329], [4.67, 5.884, 12.409], [9.973, 4.476, 6.041], [5.332, 6.888, 11.341], [5.037, 8.417, 11.767], [5.882, 6.712, 7.586], [10.319, 4.848, 12.714], [6.934, 6.751, 11.218], [7.443, 10.335, 10.346], [1.796, 0.036, 7.889], [5.55, 1.588, 6.468], [4.544, 6.226, 8.344], [1.269, 7.907, 11.409], [3.195, 3.532, 8.436], [9.183, 6.874, 9.815], [2.441, 3.104, 15.314], [0.42, 8.874, 13.903], [2.443, 3.368, 16.962], [1.057, 1.199, 8.784], [6.973, 10.341, 8.795], [4.412, 6.795, 5.459], [4.245, 4.676, 7.962], [9.366, 8.758, 5.607], [4.045, 2.17, 8.544], [3.424, 3.167, 12.287], [7.913, 9.271, 6.188], [8.308, 4.665, 6.364], [7.144, 5.593, 5.56], [2.264, 9.379, 8.935], [2.083, 4.437, 14.514], [2.872, 6.86, 6.18], [5.365, 10.351, 8.437], [4.682, 6.54, 9.902], [7.734, 9.245, 7.836], [2.932, 9.878, 11.422], [6.051, 6.814, 5.974], [6.642, 2.196, 11.168], [7.751, 3.126, 6.338], [7.947, 1.264, 11.048], [8.561, 1.168, 12.586], [3.347, 8.678, 13.819], [9.292, 1.737, 10.219], [1.903, 3.441, 7.424], [9.034, 5.29, 11.833], [0.908, 4.65, 6.901], [1.155, 4.528, 11.868], [4.045, 9.446, 12.538], [0.64, 10.018, 6.918], [0.274, 8.526, 6.427], [4.538, 0.976, 7.586], [0.313, 1.2, 10.222], [1.712, 7.989, 5.789], [7.107, 2.969, 13.878], [5.716, 7.702, 16.983], [2.328, 5.808, 22.72], [9.926, 2.44, 20.413], [10.301, 2.313, 22.513], [5.113, 3.629, 17.112], [2.329, 9.309, 22.723], [4.968, 2.341, 20.426], [5.015, 5.74, 20.349], [3.925, 2.401, 15.162], [10.172, 5.881, 20.349], [6.741, 9.532, 14.622], [3.795, 9.307, 24.12], [6.459, 0.564, 23.018], [7.574, 2.316, 22.721], [5.047, 5.814, 22.536], [6.459, 7.562, 23.018], [0.869, 2.321, 18.964], [5.09, 0.561, 24.493], [3.725, 5.704, 18.534], [7.905, 4.064, 24.537], [10.134, 9.323, 20.408], [6.129, 3.966, 20.88], [0.974, 4.085, 20.825], [7.572, 9.314, 22.723], [1.236, 2.045, 11.23], [3.795, 2.307, 24.12], [9.052, 2.312, 24.101], [10.344, 7.563, 24.468], [7.903, 0.565, 24.536], [10.3, 5.812, 22.513], [3.794, 5.808, 24.118], [5.046, 9.313, 22.537], [1.031, 7.535, 20.802], [2.13, 0.641, 19.312], [2.647, 7.557, 24.536], [8.652, 2.268, 18.537], [2.647, 4.058, 24.536], [5.09, 7.559, 24.493], [1.215, 0.558, 23.001], [4.785, 0.207, 16.427], [2.234, 7.491, 18.852], [1.215, 4.057, 22.998], [3.736, 0.302, 20.411], [2.646, 0.557, 24.541], [8.282, 4.331, 18.022], [9.052, 5.811, 24.1], [2.294, 4.112, 19.094], [3.667, 4.149, 20.571], [10.345, 4.059, 24.469], [9.005, 7.577, 20.548], [10.342, 0.562, 24.469], [5.09, 4.061, 24.494], [6.191, 7.532, 20.886], [5.048, 2.314, 22.537], [6.269, 0.629, 20.88], [6.194, 9.444, 18.802], [5.082, 9.272, 20.463], [3.788, 7.778, 20.051], [2.329, 2.306, 22.722], [5.366, 5.649, 16.98], [1.214, 7.559, 22.998], [9.05, 9.312, 24.101], [7.536, 0.593, 19.017], [7.574, 5.813, 22.721], [6.408, 5.676, 18.908], [8.961, 4.195, 20.176], [7.905, 7.562, 24.535], [6.459, 4.063, 23.019], [10.3, 9.312, 22.513], [1.152, 5.797, 18.863], [0.919, 0.588, 20.925], [7.224, 5.139, 16.581], [3.447, 2.326, 18.982], [5.772, 1.711, 18.603], [0.367, 6.302, 13.372], [7.505, 0.26, 16.938], [4.301, 5.922, 15.302], [9.817, 3.892, 16.835], [2.512, 0.711, 17.297], [8.874, 9.467, 18.824], [6.229, 9.468, 16.388], [4.274, 2.0, 17.16], [0.124, 10.203, 16.3], [9.045, 1.51, 15.025], [1.234, 9.332, 19.029], [3.073, 6.183, 13.802], [10.456, 1.972, 16.735], [8.941, 0.67, 20.582], [9.745, 3.559, 13.513], [7.715, 7.618, 18.646], [9.147, 7.896, 12.21], [5.299, 2.34, 12.919], [8.204, 8.354, 16.417], [8.936, 9.651, 15.008], [9.178, 6.07, 18.478], [2.155, 9.708, 15.646], [2.431, 8.111, 16.918]]}, "structure_after_r2SCAN": {"cell_angstrom": [10.5, 10.5, 30.0], "elements": "O Si Si Si O O O Si O O O O O O O Si O O Si Si O O Si O O Si O O Si O Si O Si O Si O O O Si O O O O O Si Si O O O Si O O O O Si O O Si O O O O O Si O Si O Si Si Si O O O O Hf O O O Hf Hf O Hf O Hf Hf O O Hf O O O O Hf O O O O Hf Hf O O O Hf O O Hf O O O O Hf O Hf Hf O O Hf Hf Hf O O O O O O O O O Hf O O Hf Hf Hf Hf O O O O Hf O O O O O O O O O O O O Ta Ta O O O Ce Ce O O Ce O Ce O Ce O Ce O", "tags": "0001010110010101001110110111000101111000000100001001010101111010110001011212121111122222121211121222222211212221121212112122121111212212112221111111111111111111111111111", "positions_angstrom": [[7.743, 0.365, 5.793], [9.655, 6.299, 8.412], [7.18, 1.645, 6.668], [8.593, 6.631, 11.289], [1.966, 5.513, 5.995], [2.694, 3.897, 9.905], [10.245, 7.582, 7.627], [1.806, 9.232, 10.541], [0.466, 10.139, 10.745], [6.762, 8.245, 5.598], [7.498, 1.3, 8.246], [1.76, 1.735, 15.006], [8.402, 5.485, 7.761], [4.915, 0.27, 12.936], [0.429, 5.288, 8.333], [8.795, 2.308, 13.721], [3.124, 0.401, 7.019], [3.268, 7.054, 7.757], [0.336, 7.74, 12.659], [2.27, 3.324, 11.341], [4.624, 5.953, 12.402], [9.973, 4.476, 6.041], [5.414, 6.858, 11.33], [5.243, 8.423, 11.686], [5.882, 6.712, 7.586], [10.468, 4.798, 12.711], [7.006, 6.57, 11.319], [7.478, 10.328, 10.338], [1.796, 0.036, 7.889], [5.55, 1.588, 6.468], [4.544, 6.226, 8.344], [1.334, 7.84, 11.341], [3.195, 3.532, 8.436], [9.177, 6.869, 9.817], [2.779, 2.977, 15.271], [0.638, 8.804, 13.826], [2.831, 3.25, 16.904], [1.057, 1.199, 8.784], [6.973, 10.341, 8.795], [4.412, 6.795, 5.459], [4.245, 4.676, 7.962], [9.366, 8.758, 5.607], [4.045, 2.17, 8.544], [3.565, 3.043, 12.242], [7.913, 9.271, 6.188], [8.308, 4.665, 6.364], [7.144, 5.593, 5.56], [2.264, 9.379, 8.935], [2.336, 4.314, 14.52], [2.872, 6.86, 6.18], [5.365, 10.351, 8.437], [4.752, 6.529, 9.896], [7.734, 9.245, 7.836], [3.046, 9.788, 11.399], [6.051, 6.814, 5.974], [6.772, 2.213, 11.178], [7.751, 3.126, 6.338], [8.036, 1.234, 11.036], [8.678, 1.108, 12.561], [3.565, 8.608, 13.756], [9.36, 1.716, 10.203], [1.903, 3.441, 7.424], [9.208, 5.222, 11.79], [0.908, 4.65, 6.901], [1.341, 4.507, 11.932], [4.219, 9.406, 12.466], [0.64, 10.018, 6.918], [0.274, 8.526, 6.427], [4.538, 0.976, 7.586], [0.38, 1.187, 10.246], [1.712, 7.989, 5.789], [7.305, 2.868, 13.951], [5.957, 7.602, 16.919], [2.796, 5.707, 22.606], [10.364, 2.353, 20.322], [10.77, 2.212, 22.399], [5.529, 3.536, 17.041], [2.797, 9.207, 22.609], [5.406, 2.251, 20.33], [5.459, 5.637, 20.238], [4.282, 2.335, 15.085], [10.624, 5.79, 20.237], [7.067, 9.402, 14.585], [4.263, 9.206, 24.006], [6.927, 0.463, 22.904], [8.043, 2.214, 22.607], [5.515, 5.712, 22.422], [6.927, 7.461, 22.904], [1.27, 2.192, 18.846], [5.558, 0.46, 24.379], [4.144, 5.612, 18.434], [8.373, 3.963, 24.423], [10.591, 9.225, 20.299], [6.583, 3.862, 20.76], [1.435, 3.979, 20.704], [8.04, 9.213, 22.609], [1.304, 2.037, 11.246], [4.263, 2.206, 24.006], [9.52, 2.211, 23.987], [10.812, 7.462, 24.354], [8.372, 0.464, 24.422], [10.768, 5.71, 22.399], [4.262, 5.706, 24.004], [5.515, 9.212, 22.423], [1.505, 7.431, 20.67], [2.56, 0.539, 19.217], [3.115, 7.456, 24.422], [9.035, 2.201, 18.452], [3.115, 3.956, 24.422], [5.558, 7.458, 24.379], [1.683, 0.456, 22.887], [5.203, 0.148, 16.349], [2.668, 7.386, 18.683], [1.683, 3.956, 22.884], [4.174, 0.201, 20.304], [3.114, 0.456, 24.427], [8.645, 4.27, 17.951], [9.52, 5.71, 23.986], [2.725, 4.019, 18.993], [4.124, 4.052, 20.458], [10.813, 3.958, 24.355], [9.467, 7.482, 20.462], [10.81, 0.461, 24.355], [5.558, 3.96, 24.38], [6.633, 7.433, 20.754], [5.516, 2.213, 22.423], [6.723, 0.52, 20.762], [6.62, 9.346, 18.674], [5.509, 9.18, 20.358], [4.229, 7.726, 19.864], [2.798, 2.205, 22.608], [5.77, 5.555, 16.865], [1.682, 7.457, 22.884], [9.519, 9.211, 23.987], [7.975, 0.496, 18.928], [8.042, 5.712, 22.607], [6.848, 5.547, 18.802], [9.409, 4.112, 20.107], [8.373, 7.461, 24.421], [6.927, 3.962, 22.905], [10.768, 9.211, 22.399], [1.585, 5.698, 18.73], [1.367, 0.487, 20.82], [7.635, 5.09, 16.468], [3.859, 2.222, 18.908], [6.183, 1.603, 18.509], [0.484, 6.246, 13.395], [7.917, 0.176, 16.842], [4.646, 5.687, 15.224], [10.176, 3.818, 16.746], [2.947, 0.596, 17.206], [9.305, 9.385, 18.749], [6.591, 9.339, 16.375], [4.699, 1.906, 17.102], [0.453, 10.146, 16.222], [9.355, 1.42, 14.952], [1.679, 9.235, 18.899], [3.207, 6.179, 13.96], [10.751, 1.897, 16.677], [9.39, 0.587, 20.487], [9.913, 3.497, 13.493], [8.126, 7.52, 18.602], [9.251, 7.807, 12.236], [5.471, 2.329, 12.931], [8.463, 8.274, 16.443], [9.226, 9.596, 14.954], [9.591, 5.974, 18.393], [2.461, 9.724, 15.552], [2.746, 7.98, 16.7]]}, "run_times": ["melt and quench of 2 cells with the learned potential PET-MAD, 64 runs (169 atoms): 2,068 to 5,326 s each on 4 vCPUs (AMD EPYC, Intel Xeon).", "r²SCAN relaxation, 127 runs (169 atoms): 461 to 5,617 s each on 16 vCPUs (AMD EPYC, Intel Xeon).", "HSE06 single point, 4 runs (169 atoms): 771 to 1,297 s each on 16 vCPUs (AMD EPYC, Intel Xeon)."]}